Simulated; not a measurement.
{"formula": "C10H15N9Zn", "space_group": "P-1", "property": "spin–orbit splittings at the band edges", "method": {"name": "r²SCAN with spin–orbit coupling", "program": "dft", "known_error": "In our tests on 11 semiconductors with no atom heavier than tellurium, r²SCAN's split-off energies were typically 5% under the measured ones (in Carrier and Wei, arXiv:cond-mat/0403409), while its gaps are usually too narrow, and its spin splittings have had only one test against measurement (Sakano et al., arXiv:1205.3005)."}, "notes": ["The bands, and so the gap, were made self-consistent with spin–orbit coupling, with no atom moved.", "The crystal has an inversion, which with time reversal keeps every level twofold, so no band's spins are split.", "Coordinates of k are in the reciprocal axes of the conventional cell.", "The remaining notes are on the crystal's structure and ground state.", "r²SCAN makes azides too stable beside N₂. So an azide can seem stable though the real one would release energy by giving off N₂.", "In a crystal of molecules, the gap in r²SCAN+rVV10 was typically 35 to 45% narrower than by G₀W₀ in our tests."], "structure": {"cell": {"a": 7.035, "b": 9.254, "c": 11.385, "alpha": 70.69, "beta": 73.88, "gamma": 71.43}, "sites": [["Zn", "2i", 0.2208, 0.1031, 0.2691], ["C", "2i", 0.0286, 0.2212, 0.8989], ["C", "2i", 0.0176, 0.5963, 0.6785], ["C", "2i", 0.0609, 0.0075, 0.8159], ["C", "2i", 0.0838, 0.2082, 0.5123], ["C", "2i", 0.151, 0.0885, 0.8591], ["C", "2i", 0.1787, 0.8657, 0.7735], ["C", "2i", 0.1856, 0.666, 0.6794], ["C", "2i", 0.1781, 0.7343, 0.1042], ["C", "2i", 0.256, 0.8222, 0.149], ["C", "2i", 0.3229, 0.3445, 0.3598], ["N", "2i", 0.0887, 0.8057, 0.7257], ["N", "2i", 0.1492, 0.2801, 0.377], ["N", "2i", 0.1392, 0.9477, 0.1893], ["N", "2i", 0.3031, 0.4491, 0.961], ["N", "2i", 0.3418, 0.33, 0.0369], ["N", "2i", 0.3911, 0.2058, 0.1111], ["N", "2i", 0.4001, 0.9386, 0.3807], ["N", "2i", 0.4739, 0.8067, 0.3696], ["N", "2i", 0.4517, 0.322, 0.6365], ["H", "2i", 0.0354, 0.8513, 0.4735], ["H", "2i", 0.0481, 0.4579, 0.2239], ["H", "2i", 0.0248, 0.2976, 0.5662], ["H", "2i", 0.0928, 0.289, 0.9324], ["H", "2i", 0.0826, 0.5036, 0.6281], ["H", "2i", 0.2152, 0.1207, 0.5478], ["H", "2i", 0.2726, 0.7006, 0.5834], ["H", "2i", 0.2837, 0.4369, 0.4092], ["H", "2i", 0.2788, 0.634, 0.0707], ["H", "2i", 0.3122, 0.0451, 0.8629], ["H", "2i", 0.2906, 0.578, 0.7383], ["H", "2i", 0.3373, 0.8177, 0.7856], ["H", "2i", 0.376, 0.3942, 0.259], ["H", "2i", 0.4168, 0.7903, 0.1527], ["H", "2i", 0.445, 0.2482, 0.3984]], "relaxed_in": "r²SCAN+rVV10", "starting_structure": "a measured one from the Crystallography Open Database"}, "values": {"r²SCAN_gap_without_the_coupling_eV": 2.2, "r²SCAN_gap_with_the_coupling_eV": 2.2, "valence_top_at": "near k = (0.29, 0.08, 0.08)", "conduction_bottom_at": "zone-boundary point k = (0.5, 0, 0)", "valence_spin_splitting_meV": 0, "valence_spin_splitting_coefficient_α_eV_Å": 0, "conduction_spin_splitting_meV": 0, "conduction_spin_splitting_coefficient_α_eV_Å": 0}, "ground_state": {"method": "r²SCAN+rVV10", "program": "dft", "energy_above_hull_meV_per_atom": 258, "magnetic_order": "none"}, "notes_on_the_results": {"notes": ["Without the coupling, neither edge is a threefold level that lies clear of the other bands, so no split-off energy is given.", "The remaining notes are on the crystal's structure and ground state.", "Its volume ends 8% smaller than in the measured structure from which it began. The calculation leaves out thermal and zero-point expansion."]}, "run_times": {"this_property": ["r²SCAN single point, 2 runs (70 atoms): 9 s (18 k-points) and 49 s (72 k-points) on 16 vCPUs (Intel Xeon).", "r²SCAN single point with band energies, 3 runs (70 atoms, 18 k-points): from 19 s (bands at 15 k-points) to 57 s (bands at 96 k-points) on 16 vCPUs (Intel Xeon), summing to 1.9 min.", "r²SCAN+SOC single point with band energies (70 atoms, 18 k-points, with a search for the band edges over many further k-points): 45 s on 16 vCPUs (AMD EPYC).", "Together these used 57 vCPU-minutes."]}}